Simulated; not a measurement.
{"step": "C2H2* → 2 CH*", "face": "IrSi(011)", "about": "Part of a network of reactions for the thermal atomic layer deposition of IrSi on itself. The slab was cut from the crystal at rev-vdW-DF2's lattice (a = 5.556, b = 3.295, c = 6.265 Å), and is 7.4 Å thick, with its lowest 50% of atoms held and Si outermost. In rev-vdW-DF2 it had the lowest surface energy, by only 1 to 3%, of 38 endings of 9 low-index faces that aren't polar, each in its smallest cell, at chemical potentials midway between those of the film's equilibria with its two neighbouring solids. In rev-vdW-DF2's tests of this slab with Cl, CO and an adatom, a finer k-mesh than the energies' moved an energy of adsorption by up to 0.03 eV (1.6%), and more held layers by 0.07 eV (4.1%), where the percentages are of those energies' mean size.", "method": "Plane-wave PAW DFT in our DFT code. rev-vdW-DF2 made the structures and vibrations, from starts that learned potentials proposed, and r²SCAN+rVV10, optB88-vdW and RPBE are single points on those structures. optB88-vdW is close kin to rev-vdW-DF2, so their agreement shows little, and RPBE has no dispersion, so it binds large fragments too weakly. A star marks what is adsorbed. Each fragment is alone in its cell on a clean face, where a film that grows is crowded and rough. Energies are electronic, with no zero-point energy unless they say so. The slab is Ir48Si48, with its lowest 48 atoms held, in a cell of 1.57 nm² by 22.5 Å, with a dipole correction. Its k-mesh is 2×2 shifted for structures and 2×2 shifted for energies, which are extrapolated from a Gaussian smearing of 0.2 eV. Each energy had a search for lower electronic states. rev-vdW-DF2's also tested for a magnet, and the other methods have spin only where it found one. Wavenumbers are with the slab held still, so by the reduced mass the stretch of a bond to one of its atoms is too low, by up to about half where that atom is much the lighter. Reactants and products are each at their lowest found, and apart, from runs that aren't among those timed here. Free molecules and solids were relaxed in rev-vdW-DF2 too, in cells and meshes of their own, and each method has one cutoff for them and the slab. Atoms count as bonded within 1.22 times the sum of their covalent radii plus 0.1 Å, and hollows of different stacking aren't told apart.", "search": "The learned potential PET-MAD began 18 scans and 40 guesses with the bonds half made, and refined the lowest, which it also tried at 24 other places. Another learned potential climbed from 32 copies of the lowest tops. DFT tried 3 of the lowest paths, and a lower one may exist. Moves between sites and conformers are taken to be faster than the step. One calculator jumped between all these structures, which is the likely cause of any warning on its trajectory's energy.", "known_errors": ["Against 15 barriers of small molecules on Ru, Rh, Ir and NiAl, derived from measurements (three are those of functionals that match molecular beams, one of them RPBE), the mean absolute error was 0.41 eV (46% of the mean size) in rev-vdW-DF2, 0.50 (55%) in r²SCAN+rVV10, 0.35 (39%) in optB88-vdW and 0.16 (18%) in RPBE. On average rev-vdW-DF2 put the 7 from the gas 0.56 eV (77%) too low, the 5 splittings on the surface 0.29 eV (31%) too low and the 3 recombinations 0.28 eV (22%) too high. In rev-vdW-DF2, 29 differences between them of over 0.2 eV (0.87 on average) were 58% off, and 86% had the right sign. So rev-vdW-DF2 missed our pass mark (0.2 eV and 25%, with differences under 50% off and 85% right in sign). RPBE met it. Trends between faces are barely tested. No measured case had a halogen, a precursor or a large ligand, or was on Mo or a silicide.", "A random 162 steps were searched again on PET-MAD alone, about three times as hard and from another seed. In rev-vdW-DF2 its top was over 0.1 eV lower (about 14% of a typical barrier) in 24, and that much higher in 11. Only 10 of the lower ones were converged saddles that lead to the products, and those were at most 0.5 eV lower.", "As a test of the program alone, VASP made r²SCAN+rVV10 single points on the same structures for 1099 steps of smaller fragments without spin. Its barriers differed from our DFT code's by a mean 0.004 eV (0.6% of their mean size), and by at most 0.03."], "outcome": "The top is a saddle that was converged on DFT's forces, with a negative curvature along its mode. DFT relaxations from its two sides gave the structures before and after it. Those could stop at 0.05 eV/Å, so either may be a shelf and no true minimum.", "top_above_the_reactants_eV": {"rev-vdW-DF2": 2.22, "r²SCAN+rVV10": 2.37, "optB88-vdW": 2.3, "RPBE": 2.28, "range": "0.15 eV, 7% of their mean size (0.15 eV without RPBE)"}, "top_above_the_free_molecule_eV": {"rev-vdW-DF2": -0.03, "r²SCAN+rVV10": -0.23, "optB88-vdW": 0.19, "RPBE": 0.71, "range": "0.94 eV, 324% of their mean size (0.42 eV without RPBE)", "signs": "differ"}, "reaction_energy_eV": {"rev-vdW-DF2": 1.41, "r²SCAN+rVV10": 1.54, "optB88-vdW": 1.47, "RPBE": 1.53, "range": "0.13 eV, 9% of their mean size (0.13 eV without RPBE)", "signs": "agree"}, "rates": {"about": "By transition-state theory, at kT/h over the highest in free energy of the top and the two sides, with no tunnelling, diffusion or count of equivalent paths. Where two fragments meet, a constant is per site, and is to be multiplied by both coverages. The adsorbate's atoms vibrate harmonically on a rigid slab, with imaginary modes and those under 50 cm⁻¹ raised to that, which understates the entropy of what is loosely bound.", "°C": [200, 300, 400], "forward": {"rev-vdW-DF2_zero_point_change_to_the_top_eV": -0.09, "rev-vdW-DF2_prefactor_over_the_top_at_300_°C_per_s": "9.3e+12", "log10_rate_constant_per_s": {"rev-vdW-DF2": [-9.7, -5.7, -2.9], "r²SCAN+rVV10": [-11.4, -7.0, -4.0], "optB88-vdW": [-10.6, -6.4, -3.5], "RPBE": [-10.4, -6.3, -3.4], "range": [1.7, 1.3, 1.1], "range_without_RPBE": [1.7, 1.3, 1.1]}}, "backward": {"rev-vdW-DF2_zero_point_change_to_the_top_eV": -0.01, "rev-vdW-DF2_prefactor_over_the_top_at_300_°C_per_s": "8.0e+12", "log10_rate_constant_per_s": {"rev-vdW-DF2": [4.4, 5.9, 7.0], "r²SCAN+rVV10": [4.2, 5.7, 6.8], "optB88-vdW": [4.1, 5.7, 6.8], "RPBE": [5.0, 6.4, 7.4], "range": [0.9, 0.7, 0.6], "range_without_RPBE": [0.3, 0.2, 0.2]}}, "from_the_gas": {"about": "Of an ideal gas that is trapped at every collision, and then either leaves or takes this step, on 15 sites a nm².", "collisions_per_site_and_s_at_10_Pa": [16000.0, 14000.0, 13000.0], "log10_chance_per_collision": {"rev-vdW-DF2": [-4.0, -4.0, -4.0], "r²SCAN+rVV10": [-1.9, -2.3, -2.5], "optB88-vdW": [-6.3, -5.9, -5.6], "RPBE": [-11.9, -10.5, -9.5], "range": [10.0, 8.2, 7.0], "range_without_RPBE": [4.4, 3.6, 3.1]}}}, "in_rev-vdW-DF2": {"apart": {"C2H2*": "C to 1 Ir and 1 Si (×2)", "CH*": "C to 2 Ir and 1 Si"}, "along_the_path": {"before": {"eV_against_the_top_on_the_structures_mesh": -0.71, "parting_C1–C3_Å": 1.42, "bonded": "C to 1 Ir and 1 Si; C to 2 Ir and 1 Si"}, "top": {"eV_against_the_top_on_the_structures_mesh": 0.0, "parting_C1–C3_Å": 1.89, "bonded": "C to 2 Ir and 1 Si (×2)"}, "after": {"eV_against_the_top_on_the_structures_mesh": -0.57, "parting_C1–C3_Å": 2.55, "bonded": "C to 2 Ir and 1 Si (×2)"}}, "at_the_top": {"bonds_to_the_slab_Å": {"C1–Si(s)": [1.84], "C1–Ir(s)": [2.1, 2.37], "C3–Si(s)": [1.84], "C3–Ir(s)": [2.14, 2.15]}, "own_bonds_Å": {"C1–H2": 1.09, "C1–C3": 1.89, "C3–H4": 1.09}, "bader_charge_e": -1.67, "bader_charges_e": {"C1": -0.9, "H2": 0.08, "C3": -0.96, "H4": 0.11}, "work_function_eV": {"clean": 4.95, "with_it": 4.67}, "d_band_centre_of_the_bonded_atoms_when_clean_eV": -2.12, "largest_move_of_a_slab_atom_Å": 0.6, "wavenumbers_cm-1": "461i 318 407 474 590 603 701 822 897 953 3049 3054", "structure_Å": "C1 0.00 0.00 0.82; H2 -0.52 0.54 1.62; C3 -0.37 -1.85 0.92; H4 -0.34 -1.84 2.01; Ir(s) -1.00 -0.81 -0.84; Ir(s) 0.55 1.75 -0.68; Si(s) 1.74 -0.46 0.41; Ir(s) 1.11 -2.62 -0.44; Si(s) -1.35 -3.15 0.07"}}, "notes": ["No barrier was sought between the gas and its adsorbed state."], "run_times": ["a search for a fragment's poses with the learned potential PET-MAD (100 atoms): 141 s on 16 vCPUs (AMD EPYC).", "a search for a step's saddles with the learned potential PET-MAD (100 atoms): 2,372 s on 16 vCPUs (Intel Xeon).", "rev-vdW-DF2 search for a saddle and its ends in our DFT code, with the learned potential PET-MAD choosing the steps (100 atoms): 787 s on 16 vCPUs (AMD EPYC).", "rev-vdW-DF2 relaxation of a slab in our DFT code (96 atoms): 55 s on 16 vCPUs (AMD EPYC).", "rev-vdW-DF2 single point on a slab in our DFT code, with a search for lower electronic states, 3 runs (96 to 100 atoms): 24 to 340 s each on 16 vCPUs (AMD EPYC).", "r²SCAN+rVV10 single point on a slab in our DFT code, with a search for lower electronic states, 2 runs (96 to 100 atoms): 111 to 126 s each on 16 vCPUs (AMD EPYC).", "optB88-vdW single point on a slab in our DFT code, with a search for lower electronic states, 2 runs (96 to 100 atoms): 24 to 36 s each on 16 vCPUs (AMD EPYC).", "RPBE single point on a slab in our DFT code, with a search for lower electronic states, 2 runs (96 to 100 atoms): 22 to 37 s each on 16 vCPUs (AMD EPYC).", "searches for saddles and their ends with a learned potential, and not DFT (100 atoms): 5 s on one shared H100.", "rev-vdW-DF2 force constants of an adsorbate by finite differences in our DFT code (100 atoms): 392 s on 16 vCPUs (AMD EPYC)."]}